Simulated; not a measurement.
{"formula": "LaS", "space_group": "P6_3/mmc", "property": "relaxed structure and formation energy", "method": {"name": "r²SCAN+rVV10", "program": "dft"}, "notes": ["A learned potential took the relaxation's first steps, and DFT finished it. No distortion of lower symmetry was looked for, except any that an order of spins or orbitals brings, so the crystal may be unstable against one.", "The hull is built from a list of measured and predicted phases of these elements, in the same method. Most of those were relaxed by a learned potential and then loosely by DFT, which in a few left the potential's cell as it was.", "The states at the Fermi level are averaged over about 0.1 eV.", "The formation energy is relative to double hcp La and orthorhombic S₈."], "caution": "Some of these results are doubtful; see the notes after them.", "structure": {"cell": {"a": 4.067, "c": 7.147}, "sites": [["La", "2c", "1/3", "2/3", 0.25], ["S", "2a", 0, 0, 0]], "relaxed_in": "r²SCAN+rVV10", "before_relaxation": {"source": "a calculated one from the Open Quantum Materials Database", "space_group": "P6_3/mmc", "cell": {"a": 4.086, "c": 7.032}, "sites": [["La", "2c", "1/3", "2/3", 0.25], ["S", "2a", 0, 0, 0]]}}, "values": {"formation_energy_eV_per_atom": -2.401, "energy_above_hull_meV_per_atom": 65, "cohesive_energy_eV_per_atom": 6.05, "band_gap_eV": 0.0, "states_at_fermi_level_per_eV_per_atom": 0.2, "unenhanced_sommerfeld_coefficient_mJ_per_K2_per_mol_of_atoms": 0.46, "density_g_per_cm3": 5.55, "volume_Å3_per_atom": 25.59, "magnetic_order": "antiferromagnetic", "kind_of_order_is_decided_in_this_method": true, "net_moment_μB_per_formula_unit": 0.0, "dimensions_of_bonding": 3, "is_polar": false, "nearest_neighbours_Å": {"La–S": 2.95}, "neighbours": {"La": "6 S at 2.95 Å [LaS₆ trigonal prism]", "S": "6 La at 2.95 Å"}, "lowest_mixture_of_other_formulas": [{"formula": "La5S6", "space_group": "C2/m", "share_of_atoms": 0.5, "formation_energy_eV_per_atom": -2.437, "structure_is_from": "Alexandria"}, {"formula": "La6S5", "space_group": "C2/m", "share_of_atoms": 0.5, "formation_energy_eV_per_atom": -2.202, "structure_is_from": "Alexandria"}], "energy_above_that_mixture_meV_per_atom": -82}, "measured": ["Measured on LaS (Fm-3m): Sommerfeld coefficient 1.64 mJ/(K²·mol of atoms).", "Measured on LaS (Fm-3m): band gap 0 eV (a metal, no gap).", "Measured on LaS (Fm-3m): cohesive energy 6.093 eV per atom (298 K).", "Measured on LaS (Fm-3m): cohesive energy 281 kcal/mol (298 K).", "Measured on LaS (Fm-3m): density 5.75 g/cm³ (293 K).", "Measured on LaS (cubic, Fm-3m): density 5.75 g/cm³.", "Measured on LaS (Fm-3m): formation enthalpy -456 kJ/mol (298 K).", "Measured on LaS (Fm-3m): formation enthalpy -464.42 kJ/mol, or -2.4067 eV/atom (298 K).", "Measured on LaS (Fm-3m): formation enthalpy -455 kJ/mol (298 K, thermochemical tables).", "Measured on LaS (Fm-3m): volume 25.08 Å³/atom (diffraction).", "Measured on LaS (Fm-3m): volume 24.24 Å³/atom (diffraction)."], "notes_on_the_results": {"notes": ["Through its 6 S, La shares edges with 12 La, and corners with 6 La (La–S–La 180°).", "The crystal lies 65 meV per atom above another structure of this formula, a measured one (COD 1539531) in space group Fm-3m. That structure has a formation energy of −2.466 eV per atom and 25.2 Å³ per atom, and is listed with 2 atoms in its primitive cell. On its own mesh of k-points, that structure's gap is zero in r²SCAN+rVV10.", "Only some starts reach its moments, and DFT often gives such a metal moments that the real one lacks, so this one's may not be real.", "It has no gap, as the valence and conduction bands overlap, by at least 0.53 eV."], "on_the_method": {"known_error": "On compounds with a large volume per atom in our tests, it missed measured formation enthalpies by 0.06 eV per atom and volumes by 1.7% on average. Its competing phases and elements may have used any of our builds. Put on one zero, their energies agreed within 0.13 meV per atom in nine of ten, but about one magnetic run in fifty ended in another state."}}, "run_times": {"relaxation_and_ground_state": ["The learned potential PET-MAD, first guess at the structure, which DFT may not use (4 atoms): 11 s on 4 vCPUs (AMD EPYC).", "r²SCAN+rVV10 single point, 8 runs: from 5 s (4 atoms, 486 k-points, light settings) to 28 s (8 atoms, 243 k-points, spin-polarised, light settings) on 4 vCPUs (Intel Xeon), summing to 2.0 min.", "r²SCAN+rVV10 single point, 2 runs (8 atoms, 250 k-points, spin-polarised, light settings): 10 s each on 16 vCPUs (Intel Xeon).", "r²SCAN+rVV10 relaxation, 4 runs (4 atoms): from 11 s (486 k-points, spin-polarised, 5 steps) to 31 s (2,560 k-points, spin-polarised, 4 steps) on 16 vCPUs (Intel Xeon), summing to 67 s.", "r²SCAN+rVV10 single point with band energies, 3 runs (4 atoms, 2,560 k-points, spin-polarised): from 20 s (bands at 17 k-points) to 31 s (bands at 542 k-points) on 16 vCPUs (Intel Xeon), summing to 81 s.", "Together these used 53 vCPU-minutes."]}}